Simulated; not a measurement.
{"formula": "In2SiSeS2", "space_group": "P-1", "property": "dielectric response", "method": {"name": "r²SCAN perturbation theory for the field, and r²SCAN+rVV10 finite displacements for the vibrations, at 0 K", "program": "dft", "known_error": "In our tests against measurements, in r²SCAN, electronic permittivities of main-group and closed-shell compounds were typically 4% too high (65 crystals), and static ones over 40 were from 6 to 130% too high, the largest worst (8, mostly measured at room temperature)."}, "notes": ["In our tests on crystals that have gaps under 1.5 eV and no Pb or Bi, the electronic permittivity was up to 40% off.", "The indices and the reflectance, at normal incidence, hold well below the gap and above the vibrations, and the polarisability is by Clausius and Mossotti's relation. A single permittivity is a mean over directions, and the single index and the reflectance follow from the mean electronic permittivity. The principal indices are listed lowest first, and the birefringence is their spread.", "Tensors have x along a and y in the plane of a and b, and a Born tensor is that of the atom at its site's listed position, with a row for each direction of the field. An element's sites are numbered in the structure's order.", "The listed frequencies are harmonic, at Γ and transverse, with each degenerate set given once. Stability away from Γ wasn't calculated.", "The remaining notes are on the crystal's structure and ground state.", "The gap in r²SCAN+rVV10 is typically 20 to 30% too narrow, by our tests."], "values": {"static_permittivity": 45.0, "electronic_permittivity": 8.67, "ionic_permittivity": 36.3, "refractive_index": 2.95, "principal_refractive_indices": [2.74, 2.952, 3.131], "birefringence": 0.392, "reflectance_below_the_gap": 0.243, "electronic_polarisability_Å3_per_formula_unit": 26.6, "static_permittivity_tensor": [[37.8, -8.5, -24.1], [-8.5, 44.3, -5.7], [-24.1, -5.7, 53.0]], "electronic_permittivity_tensor": [[8.14, -0.6, -0.81], [-0.6, 8.64, 0.12], [-0.81, 0.12, 9.24]], "born_charges_e": [{"site": "In1", "mean": 2.37, "tensor": [[2.24, -0.64, -0.04], [-0.4, 2.51, 0.27], [0.06, 0.27, 2.35]]}, {"site": "In2", "mean": 2.27, "tensor": [[1.82, -0.08, -0.4], [-0.09, 2.46, -0.09], [-0.46, -0.27, 2.52]]}, {"site": "Si", "mean": 2.38, "tensor": [[2.68, 0.53, -0.27], [0.02, 1.12, -0.04], [-0.18, 0.07, 3.34]]}, {"site": "Se", "mean": -2.56, "tensor": [[-2.49, -0.07, 0.26], [0.07, -2.68, 0.2], [0.16, 0.21, -2.52]]}, {"site": "S1", "mean": -2.64, "tensor": [[-2.62, 0.31, -0.07], [0.38, -2.08, -0.35], [-0.11, -0.21, -3.23]]}, {"site": "S2", "mean": -1.81, "tensor": [[-1.62, -0.06, 0.52], [0.02, -1.34, 0], [0.54, -0.07, -2.46]]}], "infrared_active_frequencies_cm-1": [24, 42, 47, 52, 74, 97, 107, 110, 177, 187, 214, 324, 446, 514, 528], "permittivity_that_each_adds": [15.9, 11.3, 2.83, 0.65, 2.17, 0.86, 0.51, 0.49, 0.43, 0.3, 0.39, 0.02, 0.34, 0.06, 0.17], "other_optical_frequencies_cm-1": [30, 43, 45, 49, 56, 65, 74, 94, 119, 123, 154, 199, 215, 234, 370, 386, 496, 549], "highest_polar_longitudinal_frequency_cm-1": 546}, "structure": {"cell": {"a": 6.385, "b": 6.67, "c": 8.23, "alpha": 113.75, "beta": 93.2, "gamma": 102.16}, "sites": [["In", "2i", 0.0146, 0.3762, 0.1477], ["In", "2i", 0.2778, 0.2454, 0.6003], ["Si", "2i", 0.4501, 0.0745, 0.1806], ["Se", "2i", 0.3097, 0.7523, 0.566], ["S", "2i", 0.1277, 0.0224, 0.2253], ["S", "2i", 0.5015, 0.7538, 0.995]], "relaxed_in": "r²SCAN+rVV10", "starting_structure": "a calculated one from the Open Quantum Materials Database"}, "ground_state": {"method": "r²SCAN+rVV10", "program": "dft", "energy_above_hull_meV_per_atom": 107, "magnetic_order": "none"}, "notes_on_the_results": {"notes": ["Light that passes straight through the layers has indices of 2.807 and 3.034, which differ by 0.227.", "For a field straight across the layers the static permittivity is 41.4. Of the 36.3 that the ions add to the mean permittivity, 15.9 comes from the vibration at 24 cm⁻¹ (kinetic energy 67% In and 23% Se) and 11.3 from that at 42 cm⁻¹ (49% In and 41% Se). The polar vibrations' mean frequency, weighted by what each adds and taken over inverse squares, is 31 cm⁻¹.", "The lowest optical vibration's kinetic energy is 67% In and 23% Se, and the highest one's 66% Si and 34% S.", "The structure's symmetry forbids piezoelectricity."]}, "run_times": {"this_property": ["r²SCAN+rVV10 finite-difference Γ-point phonons with their ground state (12 atoms, 48 k-points): 5.9 min on 16 vCPUs (Intel Xeon).", "r²SCAN DFPT permittivity and Born charges with their ground state (12 atoms, 48 k-points, 180-point k-mesh for the density and further k-points of its own for the field's response): 3.1 min on 16 vCPUs (Intel Xeon).", "Together these used 2.4 vCPU-hours."]}}